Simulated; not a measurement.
{"property": "core-level binding energies and their shifts (XPS)", "surface": "bare Mo(110)", "species": "WCl6 (tungsten hexachloride), after a reaction on the surface. It is split into Cl2W (bonded to the surface's Mo) and 4 × Cl (bonded to the surface's Mo). Within the adsorbate 4 W–Cl bonds opened.", "structure_from": "r²SCAN+rVV10 in our DFT code relaxed it, after a search with a learned potential. That search was for the whole adsorbate and met this product on the way, so other products may lie lower, and the barrier to it wasn't calculated. In that functional it lies at -10.02 eV from the clean slab and the free adsorbate.", "series": ["Core levels of the products of the adsorption of compounds of W on bare Mo(110), changing the ligands", "Core levels of the products of the adsorption of WCl6 on the close-packed faces of bare metals, changing the metal", "Core levels of the products of the adsorption of WCl6 on the metals, nitrides and oxides that meet in selective deposition, changing the surface"], "slab": "The slab was cut from the bulk crystal, with 4 atomic layers. The lowest 2 are held at the bulk's places. Here its cell has 64 Mo, W and 6 Cl in all, on 1.12 nm², which makes 0.89 of the added species per nm².", "definition": "A binding energy is the energy that takes one electron out of that atom's core shell, with the other electrons relaxed and the nuclei held, as in the main line of an X-ray photoelectron spectrum (XPS). It counts from the Fermi level. For a shift from a gas, the clean face's work function is added. A shift is this line less the other, so that a positive one is a higher binding energy. Its initial-state part is the change in the depth of the shell's Kohn–Sham level without a hole, and its final-state part is the rest, which is negative where the hole is better screened. Satellites, multiplets and vibrations are left out.", "method": "Plane-wave PAW DFT in VASP 6.6.1, in r²SCAN, RPBE and PBEsol, all on that one structure, with a cutoff of 450 eV, real-space projectors, Gaussian smearing of 0.15 eV, a Γ-centred 3×3 mesh, and the Coulomb kernel cut off across the vacuum. The PAW files are Mo_sv, W_sv_GW and Cl_GW. Each energy is the difference of two self-consistent total energies, with and without the hole (ΔSCF). The hole is spherical and has no spin, and the rest of the core is frozen. The runs have no spin. The electron goes to the Fermi level. Our own classical correction, for a charge and its mirror image with the calculated dipole, takes out the repulsion of the hole's periodic images. Charges are Bader's, from critic2, and count the hole's own. They're only a rough guide to a shift, since a hole makes its atom's basin swell, and the border between two atoms of one element moves easily. So a species' gain of Bader electrons overstates what the hole draws from the slab, most of all where its atom is bonded to the surface. A bond here is a distance within about 0.4 Å of the sum of two covalent radii.", "scale": "The calculation gives only differences, so each functional is made to match one measured line of each element, which no shift depends on: W 4f7/2 at 31.4 eV from the Fermi level in tungsten (as given by the X-Ray Data Booklet); Cl 2p3/2 at 207.39 eV in HCl gas (as given by Beach, 1985); Mo 3d5/2 at 227.9 eV from the Fermi level in molybdenum (as given by the X-Ray Data Booklet).", "known_errors": "Our lab check was on faces of metals, clean and with atoms or small molecules. r²SCAN missed 19 measured shifts of the substrate's own top atoms by 0.07 eV on average, or 20% of their mean size (RPBE by 0.06 eV and PBEsol by 0.06 eV), and by 0.1 at most, and had the right sign in 15 of the 15 of 0.2 eV or more. It missed 34 binding energies by 0.20 eV on average, or 0.05% (RPBE by 0.26 eV and PBEsol by 0.27 eV), and by 0.7 at most. In a change of those from one species or surface to another it missed by 0.29 eV, or 23% of the changes' mean size. That met our own marks. It had no case like this one, with such a species on this sort of substrate, so these values' errors may be larger. A transition metal's own line in a compound is less sure: r²SCAN missed 6 measured shifts of Ti, Cr, Fe and Co between gases by 0.45 eV on average, or 18% (HSE06 by 0.30 eV). The scale of W is set in a metallic crystal, and carries over to other materials less well. On such scales r²SCAN's binding energies of gases were off from measurements by -0.1 to +0.1 eV for Sn, -1.2 to -0.3 eV for Ti, -1.1 to -0.3 eV for Cr, +0.3 to +0.4 eV for Fe and +0.2 to +0.9 eV for Co (at most 0.3%), and no other element was tested. A distance between such a line and another element's has that error too, and shifts between like compounds should be surer. On the molecules by which we chose the PAW files, r²SCAN's shifts differed on average from those of all-electron PySCF, whose whole core relaxes, by 0.07 eV for W (1%; 4 molecules; 0.03 eV in the final-state part alone), 0.09 eV for Cl (3%; 7 molecules; 0.03 eV in the final-state part alone) and 0.17 eV for Mo (3%; 4 molecules; 0.04 eV in the final-state part alone). In tests on Al, Cu or Ru, a line moved by 0.02 eV on average and 0.07 at most with the holes twice as far apart, at the same coverage (6 holes, in PBEsol); by 0.01 eV on average and 0.02 at most with a finer k-mesh (6 holes, in PBEsol); by 0.04 eV on average and 0.14 at most with a cutoff of 600 eV and exact projectors (6 holes, in r²SCAN). At the top of a tall species the holes' distance moved one by 0.11 eV. No thicker slab of a metal was tested. No shift of a surface species from a free molecule was checked against measurements, and such a one also has the error of the face's vacuum level. The lines are for this coverage, and include the field of the species in the other cells. In three PBEsol tests outside metals, a quarter of the coverage moved a line by 0.14 to 0.37 eV, or 14 to 27% of the species' change to the vacuum level. A line also depends on its structure: bonds 0.02 Å shorter moved one molecule's Hf 4f by 0.22 eV.", "not_calculated": "The lines of 1 further sort of atom in or beside the species.", "substrate": {"about": "Its own lines are of a hole in a supercell of 64 atoms of the bulk crystal, at the slab's calculated lattice. The scales' crystals have lattices of their own, so even a pure metal's line can differ a little from the one that sets its scale.", "binding_energy_eV": {"Mo 3d5/2": {"r²SCAN": 227.9, "RPBE": 227.9, "PBEsol": 227.9}}, "clean_face's_work_function_eV": {"r²SCAN": 4.63, "RPBE": 4.45, "PBEsol": 4.74}, "work_function_with_the_species_in_r²SCAN_eV": 4.71}, "lines": [{"line": "W 4f7/2", "atom": "W1", "which_is": "W in Cl2W, bonded to 2 Cl, and to 4 Mo of the surface", "atoms_like_it_with_itself": 1, "bond_lengths_ang": {"Cl": [2.28, 2.52], "surface Mo": [2.47, 2.57, 2.58, 3.06]}, "height_over_the_clean_face's_outermost_heavy_atom_ang": 1.9, "binding_energy_eV": {"r²SCAN": 31.15, "RPBE": 31.16, "PBEsol": 31.17}, "shifts": [{"from": "free WCl6's W bonded to 6 Cl", "eV": {"r²SCAN": -7.38, "RPBE": -7.04, "PBEsol": -6.71}, "initial-state_part_in_r²SCAN_eV": -4.55, "final-state_part_in_r²SCAN_eV": -2.83}], "in_r²SCAN": {"bader_charge_without_and_with_the_hole_e": [0.56, 0.15], "species'_gain_of_bader_electrons_with_the_hole": 1.33, "correction_for_the_hole's_images_already_included_eV": 0.0}}, {"line": "Cl 2p3/2", "atom": "Cl2", "which_is": "Cl, bonded to 3 Mo of the surface", "atoms_like_it_with_itself": 4, "bond_lengths_ang": {"surface Mo": [2.49, 2.53, 2.6]}, "height_over_the_clean_face's_outermost_heavy_atom_ang": 1.9, "binding_energy_eV": {"r²SCAN": 199.35, "RPBE": 199.38, "PBEsol": 199.43}, "shifts": [{"from": "free WCl6's Cl bonded to W", "eV": {"r²SCAN": -1.71, "RPBE": -1.76, "PBEsol": -1.52}, "initial-state_part_in_r²SCAN_eV": 0.46, "final-state_part_in_r²SCAN_eV": -2.17}], "in_r²SCAN": {"bader_charge_without_and_with_the_hole_e": [-0.63, -0.1], "species'_gain_of_bader_electrons_with_the_hole": 0.56, "range_of_the_like_atoms'_initial-state_shifts_from_this_one_eV": [-0.09, 0.06], "correction_for_the_hole's_images_already_included_eV": 0.0}}, {"line": "Cl 2p3/2", "atom": "Cl3", "which_is": "Cl in Cl2W, bonded to W, and to 3 Mo of the surface", "atoms_like_it_with_itself": 1, "bond_lengths_ang": {"W": [2.52], "surface Mo": [2.61, 2.62, 2.68]}, "height_over_the_clean_face's_outermost_heavy_atom_ang": 2.1, "binding_energy_eV": {"r²SCAN": 199.84, "RPBE": 199.84, "PBEsol": 199.88}, "shifts": [{"from": "free WCl6's Cl bonded to W", "eV": {"r²SCAN": -1.22, "RPBE": -1.3, "PBEsol": -1.07}, "initial-state_part_in_r²SCAN_eV": 1.11, "final-state_part_in_r²SCAN_eV": -2.33}], "in_r²SCAN": {"bader_charge_without_and_with_the_hole_e": [-0.65, -0.15], "species'_gain_of_bader_electrons_with_the_hole": 0.7, "correction_for_the_hole's_images_already_included_eV": 0.0}}, {"line": "Cl 2p3/2", "atom": "Cl4", "which_is": "Cl in Cl2W, bonded to W", "atoms_like_it_with_itself": 1, "bond_lengths_ang": {"W": [2.28]}, "height_over_the_clean_face's_outermost_heavy_atom_ang": 3.8, "binding_energy_eV": {"r²SCAN": 198.43, "RPBE": 198.48, "PBEsol": 198.47}, "shifts": [{"from": "free WCl6's Cl bonded to W", "eV": {"r²SCAN": -2.63, "RPBE": -2.66, "PBEsol": -2.48}, "initial-state_part_in_r²SCAN_eV": -0.87, "final-state_part_in_r²SCAN_eV": -1.76}], "in_r²SCAN": {"bader_charge_without_and_with_the_hole_e": [-0.58, 0.0], "species'_gain_of_bader_electrons_with_the_hole": 0.9, "correction_for_the_hole's_images_already_included_eV": -0.06}}, {"line": "Mo 3d5/2", "atom": "Mo5", "which_is": "surface Mo bonded to 10 Mo, and to 2 Cl and W of the species", "atoms_like_it_with_itself": 1, "bond_lengths_ang": {"Mo": "2.71 to 3.24", "species Cl": [2.62, 2.62], "species W": [3.06]}, "height_over_the_clean_face's_outermost_heavy_atom_ang": 0.2, "binding_energy_eV": {"r²SCAN": 227.87, "RPBE": 227.85, "PBEsol": 227.87}, "shifts": [{"from": "the substrate's own line", "eV": {"r²SCAN": -0.03, "RPBE": -0.04, "PBEsol": -0.03}, "initial-state_part_in_r²SCAN_eV": 0.19, "final-state_part_in_r²SCAN_eV": -0.22}], "in_r²SCAN": {"bader_charge_without_and_with_the_hole_e": [0.3, -0.13], "correction_for_the_hole's_images_already_included_eV": 0.0}}, {"line": "Mo 3d5/2", "atom": "Mo6", "which_is": "surface Mo bonded to 10 Mo, and to W and Cl of the species", "atoms_like_it_with_itself": 1, "bond_lengths_ang": {"Mo": "2.65 to 3.21", "species W": [2.58], "species Cl": [2.61]}, "height_over_the_clean_face's_outermost_heavy_atom_ang": 0.0, "binding_energy_eV": {"r²SCAN": 227.72, "RPBE": 227.72, "PBEsol": 227.72}, "shifts": [{"from": "the substrate's own line", "eV": {"r²SCAN": -0.17, "RPBE": -0.17, "PBEsol": -0.17}, "initial-state_part_in_r²SCAN_eV": -0.18, "final-state_part_in_r²SCAN_eV": 0.01}], "in_r²SCAN": {"bader_charge_without_and_with_the_hole_e": [0.11, -0.35], "correction_for_the_hole's_images_already_included_eV": 0.0}}, {"line": "Mo 3d5/2", "atom": "Mo7", "which_is": "surface Mo bonded to 10 Mo, and to 2 Cl of the species", "atoms_like_it_with_itself": 1, "bond_lengths_ang": {"Mo": "2.63 to 3.18", "species Cl": [2.6, 2.61]}, "height_over_the_clean_face's_outermost_heavy_atom_ang": 0.1, "binding_energy_eV": {"r²SCAN": 227.85, "RPBE": 227.83, "PBEsol": 227.85}, "shifts": [{"from": "the substrate's own line", "eV": {"r²SCAN": -0.04, "RPBE": -0.06, "PBEsol": -0.05}, "initial-state_part_in_r²SCAN_eV": 0.15, "final-state_part_in_r²SCAN_eV": -0.19}], "in_r²SCAN": {"bader_charge_without_and_with_the_hole_e": [0.27, -0.15], "correction_for_the_hole's_images_already_included_eV": 0.0}}, {"line": "Mo 3d5/2", "atom": "Mo8", "which_is": "surface Mo bonded to 10 Mo, and to Cl of the species", "atoms_like_it_with_itself": 10, "bond_lengths_ang": {"Mo": "2.62 to 3.18", "species Cl": [2.45]}, "height_over_the_clean_face's_outermost_heavy_atom_ang": 0.0, "binding_energy_eV": {"r²SCAN": 227.75, "RPBE": 227.74, "PBEsol": 227.74}, "shifts": [{"from": "the substrate's own line", "eV": {"r²SCAN": -0.15, "RPBE": -0.16, "PBEsol": -0.16}, "initial-state_part_in_r²SCAN_eV": -0.03, "final-state_part_in_r²SCAN_eV": -0.12}], "in_r²SCAN": {"bader_charge_without_and_with_the_hole_e": [0.2, -0.24], "range_of_the_like_atoms'_initial-state_shifts_from_this_one_eV": [-0.08, 0.07], "correction_for_the_hole's_images_already_included_eV": 0.0}}], "agreement_of_the_functionals": {"shifts_whose_sign_they_agree_on": 6, "shifts_whose_sign_they_disagree_on": 0, "other_shifts_within_0.1_eV_of_zero_in_one_or_more": 2, "their_mean_span": "0.17 eV, or 10% of the shifts' mean size"}, "clean_face's_top_atoms'_binding_energies_in_r²SCAN_eV": ["Mo bonded to 10 Mo, 0.0 Å deep: 227.71", "Mo bonded to 14 Mo, 2.1 Å deep: 228.03"], "structure": {"about": "In Å, with z along the outward normal. The atoms with lines are numbered, and the rest of the species and the slab's nearest atoms follow.", "cell_ang": [[10.891, 0.0, 0.0], [-3.63, 10.268, 0.0], [0.0, 0.0, 21.0]], "atoms": ["W1 0.00 0.00 0.00", "Cl2 -3.51 -3.04 0.02", "Cl3 2.49 0.34 0.20", "Cl4 -1.29 0.07 1.88", "Mo5 2.10 -1.41 -1.71", "Mo6 1.23 1.21 -1.92", "Mo7 -5.16 -3.94 -1.79", "Mo8 3.11 -3.98 -1.92", "Cl 1.88 -3.30 0.09", "Cl -3.81 2.80 0.01", "Cl -5.45 -5.81 0.01", "Mo -0.61 -1.42 -1.93", "Mo -2.24 -4.02 -1.89", "Mo -5.15 3.75 -1.87", "Mo -4.10 -6.61 -1.93", "Mo -3.33 -1.37 -1.87", "Mo -6.98 -6.50 -1.89", "Mo -4.18 1.11 -1.88", "Mo -1.42 1.13 -1.83", "Mo -2.33 3.68 -1.91", "Mo 0.32 -3.94 -1.87", "Mo 3.97 -2.70 -4.03", "Mo 0.36 -0.13 -4.05", "Mo 2.19 2.45 -4.06", "Mo -6.02 -1.43 -1.96", "Mo 2.17 -5.26 -4.07", "Mo 3.97 1.11 -1.90", "Mo -4.19 -2.70 -4.04", "Mo -6.01 -5.27 -4.05", "Mo 1.25 -2.71 -4.04", "Mo 3.07 -0.12 -4.05", "Mo -0.56 2.44 -4.08", "Mo -3.30 -5.26 -4.01"]}, "run_times": ["the ground state of a slab in VASP, in PBEsol and then RPBE and then r²SCAN (71 atoms): 3,868 s on 16 vCPUs (AMD EPYC).", "a core hole of a slab in VASP, in PBEsol and then RPBE and then r²SCAN, 8 runs (71 atoms): 3,072 to 5,753 s each on 16 vCPUs (AMD EPYC, Intel Xeon)."]}